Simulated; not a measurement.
{"formula": "YMgNi10", "space_group": "Pmmm", "property": "magnetocrystalline anisotropy and orbital moments", "method": {"name": "r²SCAN with spin–orbit coupling, in the projected form, by second variation, summed by tetrahedra, without the spins' canting", "program": "dft", "known_error": "On 20 ferromagnetic metals in our tests, given their measured structures and orders, it had the measured easy direction for 16 and the anisotropy constant within a factor of two for 10, but another order can reverse its sign. r²SCAN has no unique form for spins that can tilt. On 60 random magnets with small cells, in the DFT code but with smearing, older PAW data and coarser k-meshes, the spin–orbit part in its multicollinear form, which we trust less, differed from the projected form's by a median of 21%, and had the other sign for 6."}, "notes": ["The anisotropy field is 2K/M, the magnetic hardness is √(K/μ₀M²), and the bound on the energy product is for a coercivity as large as that field.", "The anisotropy is for 0 K, and includes the dipolar energy. We haven't tested the orbital moments against measurements.", "An element's sites are numbered as they come in the structure.", "The remaining notes are on the crystal's structure and ground state.", "r²SCAN can give a metal moments that are too large, or that the real one lacks, and can choose the wrong order."], "values": {"anisotropy_constant_MJ_per_m3": 0.56, "anisotropy_energy_meV_per_magnetic_atom": 0.054, "easy_axis": "a", "hard_axis": "c", "direction_is_clear_of_the_k_point_error": true, "anisotropy_field_T": 4.2, "magnetic_hardness_parameter": 2.5, "bound_on_the_energy_product_kJ_per_m3": 22, "spin_magnetisation_T": 0.33, "orbital_moments_μB": {"spins along a": {"Y": -0.005, "Ni1": 0.045, "Ni2": 0.041, "Ni3": 0.036, "Ni4": 0.027, "Ni5": 0.042}, "spins along b": {"Y": -0.004, "Ni1": 0.034, "Ni2": 0.037, "Ni3": 0.041, "Ni4": 0.035, "Ni5": 0.038}}}, "structure": {"cell": {"a": 3.926, "b": 4.759, "c": 8.252}, "sites": [["Y", "1a", 0, 0, 0], ["Mg", "1g", 0, 0.5, 0.5], ["Ni", "1d", 0.5, 0, 0.5], ["Ni", "1f", 0.5, 0.5, 0], ["Ni", "2q", 0, 0, 0.3412], ["Ni", "2r", 0, 0.5, 0.1774], ["Ni", "4v", 0.5, 0.2509, 0.253]], "relaxed_in": "r²SCAN", "starting_structure": "a calculated one from the Alexandria database"}, "ground_state": {"method": "r²SCAN", "program": "dft", "energy_above_hull_meV_per_atom": 55, "magnetic_order": "ferromagnetic"}, "notes_on_the_results": {"notes": ["Spin–orbit coupling is added to the collinear state by second variation. In r²SCAN the spin moments within atomic spheres are Y −0.08, Ni1 0.58, Ni2 0.57, Ni3 0.48, Ni4 0.45, Ni5 0.56 μB.", "The easiest direction is a. Spins along b cost 0.054 meV per magnetic atom more, and along c, the hardest, 0.058. The barrier between the first two is K = 0.56 MJ/m³, to within about 0.04 from the k-points and how they are summed.", "In meV per magnetic atom, the energy along b less that along a is made of +0.053 from spin–orbit coupling in second variation with smearing, +0.000 from removing the smearing and +0.001 from the dipolar fields between the atoms (without a sample's shape). Half the change in each element's spin–orbit energy is Y +0.001, Mg +0.000, Ni +0.053. That splits what two elements cause together equally between them, and would add up to the first part if second order were exact.", "Orbital moments are means over a site's atoms, projected on orthogonalised (Löwdin) atomic orbitals, in second variation, and positive where parallel to the atom's spin.", "The dipolar part is summed over the spin density of the run without spin–orbit coupling. It leaves out each atom's field on itself, taking an atom to be all the points that lie nearest to it.", "In its projected form, r²SCAN sees the spin density only along the direction that is being tested, so a tilt of the spins away from that direction has no exchange field. Symmetry lets the spins cant when they lie along some of these directions. The projected form leaves out the energy of that canting, which can exceed the whole anisotropy, and reverse its sign.", "The finest k-mesh has 2,048 points. The directions' energies are summed on it by tetrahedra, which have no smearing but converge more slowly with the k-mesh. The density, the spin and orbital moments and the elements' shares have a Gaussian smearing of 0.1 eV. The PAW data and the cutoff, of 528 eV, are the defaults of the DFT code."]}, "run_times": {"this_property": ["r²SCAN single point (12 atoms, 256 k-points, spin-polarised): 21 s on 8 vCPUs (Intel Xeon).", "NumPy and SciPy, dipolar sum over the spin density: 5 s on 8 vCPUs (Intel Xeon).", "r²SCAN single point with force-theorem magnetic anisotropy, continued from the converged state (12 atoms, 256 k-points, 2,048-point k-mesh for the non-self-consistent bands, spin-polarised): 3.4 min on 8 vCPUs (Intel Xeon).", "Together these used 30 vCPU-minutes."]}}